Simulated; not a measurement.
{"series": "W on the Hf site of amorphous HfO₂ in a stack of amorphous HfO₂ on monolayer WSe₂, by its depth at interface 1, monolayer WSe₂ under amorphous HfO₂", "what_changes": "its depth, and with it the local bonds and strain, and the potential of any built-in field, which in a glass is an accident of this small cell", "about": "These values are gathered from the members' own records, and the series may have further members that aren't given here. A pair of members is compared in the methods that have both. The methods disagree on it if two put it in opposite orders, each by more than any stated margin, and it's otherwise too close to tell if one is within that margin. Signs are counted likewise. A percentage is null where the mean size is within the margin. Agreement between methods doesn't show that they're right.", "quantities": [{"quantity": "the level +2/+1, in eV over the valence edge of monolayer WSe₂"}, {"quantity": "the level +1/0, in eV over the valence edge of monolayer WSe₂"}, {"quantity": "the level 0/−1, in eV over the valence edge of monolayer WSe₂"}, {"quantity": "the level −1/−2, in eV over the valence edge of monolayer WSe₂"}, {"quantity": "the formation energy of charge +2, in eV, with atoms exchanged with their elements and the Fermi level at the valence edge of monolayer WSe₂"}, {"quantity": "the formation energy of charge +1, in eV, with atoms exchanged with their elements and the Fermi level at the valence edge of monolayer WSe₂"}, {"quantity": "the formation energy of charge 0, in eV, with atoms exchanged with their elements", "methods_and_checks": ["Plane-wave PAW DFT, with waves that fade out about a cutoff of 510 eV and end at 561, the one k-point (¼, ¼, ¼) and 0.01 eV of Gaussian smearing. The meta-GGA r²SCAN and the screened hybrid HSE06 each relaxed all the atoms, at a fixed lattice. In this stack r²SCAN has rVV10 and HSE06 has D3(BJ), and the others have no dispersion. In the model that corrects for periodic images, the sheet has its bulk crystal's permittivities over one layer's spacing, and a further 0.6 Å of vacuum, with smoothed edges, parts it from the insulator on each side. That width was fitted to the far atoms' potentials in 58 charged states of such stacks with glasses, and in five with h-BN. Each cell is a periodic stack of 200 to 350 atoms or so, and a charge's images are corrected for in a model of layered dielectrics. Each charge has the lowest form that a search found near that site with the charge kept at the defect. Where a level lies outside the stack's gap, one of its charges is only metastable, and may lie several eV over a form that gives its carrier to the bands. A layer's band edges are calculated apart, in the same functional on a k-mesh, and lined up by the potential at its inner atoms. They are the bulk material's, and lack a thin layer's confinement, though a monolayer's are those of the lone sheet. A crystal's have r²SCAN's shift from spin–orbit coupling, which nothing else has, and a glass's lie in the tails of its bands. Against 10 measured levels of dangling bonds at Si and SiC under SiO₂, HSE06 was 0.58 eV off on average (28% of the gap). That failed our check, as it did no better between like cases than predicting no change. On Si its +1/0 levels were on average 0.31 eV too low (28%), and its 0/−1 levels 0.13 eV too high (12%). On SiC those of a C adatom over a second-layer C, which may not be the measured centre, were 2.01 eV too high (62%). Against 46 measured levels of main-group defects in bulk crystals, placed in the middle of such stacks' channels, HSE06 gave a value for 43, and was 0.13 eV off on average (7% of the gap). That missed our marks, but beat predicting no change between like cases. Against 24 measured levels of transition metals placed likewise, HSE06 was 0.18 eV off on average (13% of the gap). That passed our check. Against 9 measured levels in insulators, which are less surely assigned, HSE06 gave a value for 7, and was 0.54 eV off on average (8% of the insulator's calculated gap), mostly too low. That missed our marks, but beat predicting no change between like cases. Against 36 measured valence offsets at insulators, HSE06 was 0.73 eV off on average (36% of their size), mostly too low. That missed our marks, but beat predicting no change between like cases. HSE06's isotropic hyperfine couplings were a median of 22% from 9 measured ones. That missed our marks, but beat predicting no change between like cases."], "members": [{"member": "1.8 Å into the amorphous HfO₂ from interface 1, monolayer WSe₂ under amorphous HfO₂ (at Hf94, which was bonded to five O)", "note": "In HSE06 these atoms have left their sites in the clean stack, by up to 4.2 Å: in charge +2 and +1, O101; in charge −1 and −2, O136. The energies and levels of such a charge include that rearrangement. In HSE06's charge −1 and −2 the stack has rebonded well beyond the defect, and an atom over 5 Å away has moved by over 1 Å. Its energy and levels include that rearrangement. In HSE06's charge −1 and −2 the atoms that have moved or rebonded reach nearly or right across the cell, so that form may need its own periodic images. ", "HSE06": 6.09, "HISS": 5.8, "r²SCAN": 5.88}, {"member": "2.7 Å into the amorphous HfO₂ from interface 1, monolayer WSe₂ under amorphous HfO₂ (at Hf68, which was bonded to seven O)", "note": "In HSE06 these atoms have left their sites in the clean stack, by up to 1.8 Å: in charge −1 and −2, O162. The energies and levels of such a charge include that rearrangement. In HSE06's charge −1 the atoms that have moved or rebonded reach nearly or right across the cell, so that form may need its own periodic images. A cell of twice the area gave no check of it.", "HSE06": 6.77, "HISS": 6.46, "r²SCAN": 6.58}, {"member": "3.4 Å into the amorphous HfO₂ from interface 1, monolayer WSe₂ under amorphous HfO₂ (at Hf73, which was bonded to six O)", "note": "In charge +2 the atoms ended in different forms in HSE06 and r²SCAN, so part of their difference is one of structure.", "HSE06": 6.14, "HISS": 5.85, "r²SCAN": 5.94}, {"member": "5.9 Å into the amorphous HfO₂ from interface 1, monolayer WSe₂ under amorphous HfO₂ (at Hf88, which was bonded to seven O)", "note": "In charge +1 the atoms ended in different forms in HSE06 and r²SCAN, so part of their difference is one of structure. In a cell of twice the area, charge −1 relaxed to other bonds, which is part of its change there.", "HSE06": 6.79, "HISS": 6.51, "r²SCAN": 6.57}], "agreement": {"margin": 0.05, "all methods": {"on_each_member's_sign": {"agree": 4, "disagree": 0}, "on_each_pair's_order": {"agree": 4, "disagree": 0, "too_close_to_tell": 2}}, "HISS against HSE06": {"on_each_member's_sign": {"agree": 4, "disagree": 0}, "on_each_pair's_order": {"agree": 4, "disagree": 0, "too_close_to_tell": 2}, "mean_difference": -0.292, "mean_absolute_difference_as_percent_of_the_mean_size": 4.5, "mean_absolute_difference_in_changes_between_members_as_percent_of_their_mean_size": 3.3}, "r²SCAN against HSE06": {"on_each_member's_sign": {"agree": 4, "disagree": 0}, "on_each_pair's_order": {"agree": 4, "disagree": 0, "too_close_to_tell": 2}, "mean_difference": -0.205, "mean_absolute_difference_as_percent_of_the_mean_size": 3.2, "mean_absolute_difference_in_changes_between_members_as_percent_of_their_mean_size": 3.7}}}, {"quantity": "the formation energy of charge −1, in eV, with atoms exchanged with their elements and the Fermi level at the valence edge of monolayer WSe₂"}, {"quantity": "the formation energy of charge −2, in eV, with atoms exchanged with their elements and the Fermi level at the valence edge of monolayer WSe₂"}]}